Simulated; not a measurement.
{"step": "Mo((CH3)3CNH)((CH3)3CN)(NH2)* → Mo((CH3)3CNH2)((CH3)3CN)(NH)*", "face": "β-Mo₂N(001)", "about": "Part of a network of reactions for the thermal atomic layer deposition of Mo2N on itself. The slab was cut from the crystal at rev-vdW-DF2's lattice (a = 4.244, c = 7.987 Å), and is 10.3 Å thick, with its lowest 67% of atoms held and Mo and N outermost. In rev-vdW-DF2 it had the lowest surface energy of 12 endings with the film's own formula, of 8 low-index faces that aren't polar, each in its smallest cell. In rev-vdW-DF2's tests of this slab with Cl, CO and an adatom, a finer k-mesh than the energies' moved an energy of adsorption by up to 0.03 eV (1.3%), a wider cell (where the site was the same) by 0.01 eV (0.4%), and more held layers by 0.01 eV (0.6%), where the percentages are of those energies' mean size. In rev-vdW-DF2 3.5% of the bulk crystal's phonon modes are imaginary, down to 125i cm⁻¹, so it may distort, though this slab didn't. By that functional's static energies this ending would take up more N wherever the film is stable, so a lone fragment here binds to a face that would probably be partly covered. Vibrations are taken on a rigid slab, so by the reduced mass the stretch of a bond to one of its N, other than H's, can be a quarter or more too low. The film is taken to be this form of the crystal, though it may grow in another, or be amorphous.", "method": "Plane-wave PAW DFT in our DFT code. rev-vdW-DF2 made the structures and vibrations, from starts that learned potentials proposed, and r²SCAN+rVV10, optB88-vdW and RPBE are single points on those structures. optB88-vdW is close kin to rev-vdW-DF2, so their agreement shows little, and RPBE has no dispersion, so it binds large fragments too weakly. A star marks what is adsorbed. Each fragment is alone in its cell on a clean face, where a film that grows is crowded and rough. Energies are electronic, with no zero-point energy unless they say so. The slab is Mo108N54, with its lowest 108 atoms held, in a cell of 1.62 nm² by 30 Å, with a dipole correction. Its k-mesh is 2×2 shifted for structures and 2×2 shifted for energies, which are extrapolated from a Gaussian smearing of 0.2 eV. Each energy had a search for lower electronic states. rev-vdW-DF2's also tested for a magnet, and the other methods have spin only where it found one. Wavenumbers are with the slab held still, so by the reduced mass the stretch of a bond to one of its atoms is too low, by up to about half where that atom is much the lighter. Reactants and products are each at their lowest found, and apart, from runs that aren't among those timed here. Atoms count as bonded within 1.22 times the sum of their covalent radii plus 0.1 Å, and hollows of different stacking aren't told apart.", "search": "The learned potential PET-MAD began 18 scans and 40 guesses with the bonds half made, and refined the lowest, which it also tried at 24 other places. Another learned potential climbed from 32 copies of the lowest tops. DFT tried 4 of the lowest paths, and a lower one may exist. Moves between sites and conformers are taken to be faster than the step. One calculator jumped between all these structures, which is the likely cause of any warning on its trajectory's energy.", "known_errors": ["Against 15 barriers of small molecules on Ru, Rh, Ir and NiAl, derived from measurements (three are those of functionals that match molecular beams, one of them RPBE), the mean absolute error was 0.41 eV (46% of the mean size) in rev-vdW-DF2, 0.50 (55%) in r²SCAN+rVV10, 0.35 (39%) in optB88-vdW and 0.16 (18%) in RPBE. On average rev-vdW-DF2 put the 7 from the gas 0.56 eV (77%) too low, the 5 splittings on the surface 0.29 eV (31%) too low and the 3 recombinations 0.28 eV (22%) too high. In rev-vdW-DF2, 29 differences between them of over 0.2 eV (0.87 on average) were 58% off, and 86% had the right sign. So rev-vdW-DF2 missed our pass mark (0.2 eV and 25%, with differences under 50% off and 85% right in sign). RPBE met it. Trends between faces are barely tested. No measured case had a halogen, a precursor or a large ligand, or was on Mo or a silicide.", "In all 26 whole reactions that were checked against tabulated enthalpies (of metal halides, carbonyls and RuO₄), all four methods put the way from the gaseous precursor to the film too far uphill, by a mean 1.6 to 1.9 eV a molecule (47% to 57% of the mean size). Their spread doesn't show this error, and how it's shared among the steps is unknown.", "A random 162 steps were searched again on PET-MAD alone, about three times as hard and from another seed. In rev-vdW-DF2 its top was over 0.1 eV lower (about 14% of a typical barrier) in 24, and that much higher in 11. Only 10 of the lower ones were converged saddles that lead to the products, and those were at most 0.5 eV lower.", "As a test of the program alone, VASP made r²SCAN+rVV10 single points on the same structures for 1099 steps of smaller fragments without spin. Its barriers differed from our DFT code's by a mean 0.004 eV (0.6% of their mean size), and by at most 0.03."], "outcome": "The top is a saddle that was converged on DFT's forces, with a negative curvature along its mode. DFT relaxations from its two sides gave the structures before and after it. Those could stop at 0.05 eV/Å, so either may be a shelf and no true minimum.", "top_above_the_reactants_eV": {"rev-vdW-DF2": 1.5, "r²SCAN+rVV10": 1.57, "optB88-vdW": 1.49, "RPBE": 1.03, "range": "0.54 eV, 39% of their mean size (0.08 eV without RPBE)"}, "reaction_energy_eV": {"rev-vdW-DF2": 0.7, "r²SCAN+rVV10": 0.78, "optB88-vdW": 0.69, "RPBE": 0.29, "range": "0.49 eV, 80% of their mean size (0.09 eV without RPBE)", "signs": "agree"}, "rates": {"about": "By transition-state theory, at kT/h over the highest in free energy of the top and the two sides, with no tunnelling, diffusion or count of equivalent paths. Where two fragments meet, a constant is per site, and is to be multiplied by both coverages. The adsorbate's atoms vibrate harmonically on a rigid slab, with imaginary modes and those under 50 cm⁻¹ raised to that, which understates the entropy of what is loosely bound.", "°C": [200, 300, 400], "forward": {"rev-vdW-DF2_zero_point_change_to_the_top_eV": -0.18, "rev-vdW-DF2_prefactor_over_the_top_at_300_°C_per_s": "6.8e+13", "log10_rate_constant_per_s": {"rev-vdW-DF2": [-0.3, 2.2, 4.0], "r²SCAN+rVV10": [-1.1, 1.6, 3.5], "optB88-vdW": [-0.3, 2.3, 4.1], "RPBE": [4.6, 6.3, 7.5], "range": [5.7, 4.7, 4.0], "range_without_RPBE": [0.8, 0.7, 0.6]}}, "backward": {"rev-vdW-DF2_zero_point_change_to_the_top_eV": -0.2, "rev-vdW-DF2_prefactor_over_the_top_at_300_°C_per_s": "2.3e+13", "log10_rate_constant_per_s": {"rev-vdW-DF2": [6.9, 8.1, 8.9], "r²SCAN+rVV10": [7.0, 8.1, 9.0], "optB88-vdW": [6.8, 8.0, 8.9], "RPBE": [7.5, 8.6, 9.3], "range": [0.7, 0.6, 0.4], "range_without_RPBE": [0.2, 0.1, 0.1]}}}, "in_rev-vdW-DF2": {"apart": {"Mo((CH3)3CNH)((CH3)3CN)(NH2)*": "Mo to 4 Mo; N to 1 Mo (×3)", "Mo((CH3)3CNH2)((CH3)3CN)(NH)*": "Mo to 4 Mo; H to 1 Mo; N to 1 Mo (×2)"}, "along_the_path": {"before": {"eV_against_the_top_on_the_structures_mesh": -1.0, "parting_N31–H33_Å": 1.03, "forming_N15–H33_Å": 2.54, "bonded": "Mo to 4 Mo; H to 1 Mo; N to 1 Mo (×2)"}, "top": {"eV_against_the_top_on_the_structures_mesh": 0.0, "parting_N31–H33_Å": 1.28, "forming_N15–H33_Å": 1.33, "bonded": "Mo to 4 Mo; H to 1 Mo; N to 1 Mo (×2)"}, "after": {"eV_against_the_top_on_the_structures_mesh": -0.79, "parting_N31–H33_Å": 2.41, "forming_N15–H33_Å": 1.03, "bonded": "Mo to 4 Mo; H to 1 Mo; N to 1 Mo (×2)"}}, "at_the_top": {"bonds_to_the_slab_Å": {"Mo1–Mo(s)": [2.51, 2.79, 2.85, 2.92], "H20–Mo(s)": [2.17], "N30–Mo(s)": [2.08], "N31–Mo(s)": [2.06]}, "own_bonds_Å": {"C2–C6": 1.54, "C6–C7": 1.54, "C6–C11": 1.53, "Mo1–N15": 2.24, "C6–N15": 1.48, "C17–C21": 1.54, "C21–C22": 1.54, "C21–C26": 1.54, "Mo1–N30": 1.9, "C21–N30": 1.47, "Mo1–N31": 2.12, "N15–H33": 1.33, "N31–H33": 1.28}, "bader_charge_e": -0.76, "bader_charges_e": {"Mo1": 1.01, "C2": 0.01, "C6": 0.36, "C7": 0.02, "C11": 0.01, "N15": -1.11, "C17": -0.01, "C21": 0.38, "C22": 0.01, "C26": 0.02, "N30": -1.11, "N31": -1.25}, "work_function_eV": {"clean": 4.16, "with_it": 3.54}, "d_band_centre_of_the_bonded_atoms_when_clean_eV": -0.32, "largest_move_of_a_slab_atom_Å": 0.14, "wavenumbers_cm-1": "1414i 43 45 52 65 82 97 109 136 149 165 176 212 220 230 241 255 268 280 285 290 298 344 353 358 360 414 428 448 486 503 517 520 564 583 598 620 759 774 784 870 892 893 897 930 933 933 975 989 1001 1013 1017 1136 1148 1180 1186 1192 1200 1275 1298 1319 1319 1337 1349 1363 1401 1402 1413 1417 1424 1427 1435 1437 1444 1447 1453 1475 1513 1525 2708 2827 2849 2914 2927 2935 2965 2967 2971 2983 2991 2997 2999 3008 3016 3023 3025 3035 3330 3357", "structure_Å": "Mo1 0.00 0.00 1.61; C2 -1.66 -3.36 3.02; H3 -2.69 -2.97 3.04; H4 -1.30 -3.37 1.97; H5 -1.66 -4.40 3.38; C6 -0.71 -2.49 3.86; C7 -1.18 -2.54 5.33; H8 -2.21 -2.17 5.42; H9 -0.53 -1.93 5.96; H10 -1.15 -3.57 5.71; C11 0.72 -3.04 3.75; H12 0.76 -4.10 4.04; H13 1.40 -2.48 4.41; H14 1.08 -2.94 2.72; N15 -0.80 -1.08 3.40; H16 -0.67 -0.46 4.21; C17 3.66 1.84 2.57; H18 3.02 2.69 2.30; H19 4.29 2.14 3.42; H20 4.38 1.58 1.76; C21 2.83 0.59 2.90; C22 3.78 -0.61 3.08; H23 4.38 -0.75 2.16; H24 4.48 -0.43 3.91; H25 3.21 -1.53 3.28; C26 2.07 0.85 4.21; H27 1.51 -0.05 4.51; H28 2.76 1.12 5.02; H29 1.35 1.68 4.08; N30 1.87 0.25 1.84; N31 -2.08 0.30 1.84; H32 -2.46 1.17 2.25; H33 -1.83 -0.58 2.74; Mo(s) -2.16 0.27 -0.22; Mo(s) 2.08 0.25 -0.23; Mo(s) -0.07 2.27 -0.22; Mo(s) -0.03 -1.74 -0.20; Mo(s) 4.22 2.38 -0.25"}}, "doubts": ["Some of these results are doubtful; see the notes after them."], "notes_on_the_results": {"doubts": ["Mo((CH3)3CNH)((CH3)3CN)(NH2)* had the program's warning on its electronic state: density in vacuum."]}, "run_times": ["a search for a fragment's poses with the learned potential PET-MAD (195 atoms): 1,765 s on 16 vCPUs (AMD EPYC).", "a search for a step's saddles with the learned potential PET-MAD (195 atoms): 3,230 s on 16 vCPUs (Intel Xeon).", "rev-vdW-DF2 search for a saddle and its ends in our DFT code, with the learned potential PET-MAD choosing the steps, 2 runs (195 atoms): 1,972 to 3,655 s each on 16 vCPUs (AMD EPYC).", "rev-vdW-DF2 relaxation of a slab in our DFT code (162 atoms): 446 s on 16 vCPUs (Intel Xeon).", "rev-vdW-DF2 single point on a slab in our DFT code, with a search for lower electronic states, 3 runs (162 to 195 atoms): 199 to 2,074 s each on 16 vCPUs (AMD EPYC, Intel Xeon).", "r²SCAN+rVV10 single point on a slab in our DFT code, with a search for lower electronic states, 2 runs (162 to 195 atoms): 385 to 519 s each on 16 vCPUs (AMD EPYC, Intel Xeon).", "optB88-vdW single point on a slab in our DFT code, with a search for lower electronic states, 2 runs (162 to 195 atoms): 121 to 150 s each on 16 vCPUs (AMD EPYC).", "RPBE single point on a slab in our DFT code, with a search for lower electronic states, 2 runs (162 to 195 atoms): 101 to 310 s each on 16 vCPUs (Intel Xeon).", "searches for saddles and their ends with a learned potential, and not DFT (195 atoms): 26 s on one shared H100.", "rev-vdW-DF2 force constants of an adsorbate by finite differences in our DFT code, 6 runs (195 atoms): 1,884 to 3,754 s each on 16 vCPUs (AMD EPYC, Intel Xeon)."]}